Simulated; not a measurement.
{"film": "amorphous In–Zn oxide (In:Zn = 1:2)", "defect": "one H in an oxygen vacancy", "method": "Plane-wave PAW DFT in VASP 6.6.1, with the potentials In_d, Ga_d_GW, Zn, O and H, at 450 eV, in a periodic amorphous cell of about 72 metal atoms, made self-consistent at the one k-point (¼, ¼, ¼). Each run begins with a rough one in PBEsol, which in a charged cell gives a BRMIX warning, as it starts from neutral atoms. Every run is a single point at a structure that r²SCAN relaxed in our DFT code, in a cell that a learned potential had quenched. A defect's structure is a minimum from a search about one site. It needn't be the lowest there, nor its charge the stable one. The cell has one defect for about 100 O, and a uniform background cancels any charge. Its O are matched to the perfect film's by the least movement, which also names any vacant site, and a distance from the defect is from the nearest of that site and its H. r²SCAN and LAK are meta-GGAs, and HSE06 is a screened hybrid. A shift is a core electron's binding energy, as XPS sees it, less its element's mean in the perfect cell. An initial-state shift has no hole, and is that of the depth of r²SCAN's 1s level, for the metals too. A shift with the hole comes from the cost in total energy of taking an electron from one atom's O 1s, In 3d, Ga 2p or Zn 2p shell and out of the cell, while the valence electrons relax, without spin, and the atoms and the other core electrons are held. That cost less the 1s level's depth is set against its mean over eight O, or two atoms of that metal, drawn at random from the perfect cell, and the difference is added to the initial-state shift. A defect's cell is aligned with the perfect one on the levels of the half of the atoms that lie furthest from the defect. The atoms described are any hydroxyl's O, the nearest metal to any H on metal and, where electrons are trapped, the nearby metal or pair of metals whose spheres gain most s electrons in r²SCAN. Beside an H, those must also match the metals that hold the electrons in our DFT code. If that leaves no O or no metal, the most changed one is added, which is that within 4 Å whose 1s level the defect moves most, up or down. In, Ga and Zn count as bonded to O within 2.65, 2.35 and 2.5 Å, and to H within 2.45, 2.2 and 2.25, and H to O within 1.3.", "film's_making": "The film is modelled by 7 cubic, periodic and stoichiometric cells of 156 atoms, with no surface and no hydrogen of their own. A learned potential cooled each from a melt, at 10 K/ps from 1,900 to 700 K, at no pressure. 1 more of this film's cells was dropped for beginning to crystallise. r²SCAN relaxed the cells to zero pressure, though a cube keeps a shear stress of about 1 GPa, and aged them: it put a vacancy (neutral, and +2) or a proton at each O, or a hydride beside each metal atom, relaxed, undid that and relaxed again, and kept any form that was over 0.04 eV lower with no O–O or metal–metal bond. A wider search can still find lower ones. A sputtered or ALD film isn't made so, and its structure may differ.", "known_errors": "An initial-state shift can have the wrong sign beside a defect: in our first 450 or so defects, r²SCAN's hole added 0.4 to 1.0 eV at a hydroxyl, and took 0.3 to 1.0 eV from a metal with trapped electrons, 0.2 ± 0.1 from a hydride's metal and 0.1 ± 0.2 from an O beside a vacancy. Beside a charged defect that was alone, with no free carriers, the shifts would be roughly 0.2 eV higher for each positive charge and lower for each negative one, which can be 100% of them, and that isn't added. The few drawn atoms leave the zero of the shifts with a hole unsure by about 0.04 eV, or 8% of a shift of 0.5 eV. In five defects' cells, a cutoff of 600 eV or four k-points moved r²SCAN's shifts by at most 0.01 eV, or 2% of their mean size. Between gases, such shifts were within about 5% of those of PySCF with all electrons, though each metal had only two or three gases. No larger cell was tried, and no second code has repeated a film.", "lab_check": "Against hydroxyls' measured O 1s shifts in eight crystalline hydroxides and oxyhydroxides, r²SCAN's were 14% (0.16 eV) off on average, mostly too small, which passes our bar of 25%. LAK's and HSE06's were 12% off. In amorphous InGaZnO₄, ZnGa₂O₄ and ZnAl₂O₄, seven separations of O 1s from a metal's line, less the same in that metal's own oxide, were 92% (0.23 eV) off in r²SCAN, which misses that bar, though the sources themselves scatter by 0.1 to 0.3 eV. The shifts of metal–metal bonds in GaSe and InSe had the right sign and were 33% too small, but are too few for a test. No shift at a vacancy or a hydride was checked.", "series": "XPS shifts: single H atoms in oxygen vacancies in amorphous In–Zn oxide (In:Zn = 1:2)", "cell": {"name": "cell 2, site 115", "atoms_with_no_defect": "In24 Zn48 O84", "side_Å": 12.53, "film's_density_g/cm³": 6.17}, "charge": "−1", "hydrogen_is": "H on metal", "metals_about_the_vacant_site_in_the_perfect_film": "In3Zn", "atoms_within_4_Å_of_the_defect_or_described_below,_by_their_numbers_in_this_cell,_xyz_in_Å": "the vacant site: -0.95 0.32 0.35; H 155: 0.00 0.00 0.00; Zn 32: -0.01 -0.01 -1.67; In 6: 0.10 -0.84 1.86; In 17: -1.82 2.32 0.66; In 5: -3.06 -0.41 0.98; In 13: 1.89 1.55 0.12; O 75: -1.69 -1.81 1.64; O 131: 1.87 0.28 1.80; O 81: 1.24 1.53 -1.89; O 120: 0.35 -1.93 -2.04; O 146: -3.04 -1.04 -1.05; O 147: -1.54 2.55 -1.44; O 123: 0.37 2.89 1.04; O 117: 1.48 -2.46 1.12; O 140: -0.62 0.80 3.40; O 121: 3.17 -0.03 -0.53; O 124: -1.39 0.10 -3.03; Zn 60: 3.00 -1.24 0.92; Zn 64: 0.93 -3.22 -0.59; Zn 62: -3.09 0.63 -2.31; In 7: -1.83 -2.54 -2.00; O 129: -4.30 1.23 1.79; O 83: -2.10 3.05 2.70; In 8: -0.03 3.03 3.13", "about_this_form": ["In r²SCAN this form's highest filled level lies over the conduction edge or within 0.3 eV of it, so in a larger cell the band may take its electrons.", "Its H is bonded as at charge +1, and metals nearby trap the two further electrons. Except in Ga-rich films with no In, such forms nearly always lie over their site's form at +1 in HSE06, even with the Fermi level at the conduction edge."], "atoms": [{"line": "O 1s of atom 129", "is": "the most changed O within 4 Å", "neighbours_(and_how_many_O_each_metal_has)": "Zn at 1.98 Å (4 O), In at 2.12 Å (5 O), In at 2.21 Å (4 O)", "from_the_defect_Å": 3.75, "in_the_perfect_film": "In at 2.08 Å (5 O), Zn at 2.10 Å (4 O), In at 2.18 Å (6 O), In at 2.40 Å (6 O)", "moved_from_there_Å": 0.79, "initial-state_shift_in_r²SCAN_eV": -0.4, "of_which_the_change_from_the_perfect_film_eV": -0.42, "shift_with_the_hole_eV": {"r²SCAN": -0.98, "LAK": -1.05, "HSE06": -1.1}}, {"line": "Zn 2p of atom 32", "is": "the nearest metal to an H on metal", "neighbours": "O at 1.94, 1.98 and 1.99 Å; H at 1.67 Å; nearest metal Zn at 2.98 Å", "from_the_defect_Å": 1.67, "in_the_perfect_film": "O at 1.94, 1.99, 2.02 and 2.03 Å; nearest metal Zn at 3.05 Å", "moved_from_there_Å": 0.4, "initial-state_shift_in_r²SCAN_eV": 0.33, "of_which_the_change_from_the_perfect_film_eV": 0.62, "shift_with_the_hole_eV": {"r²SCAN": 0.0, "LAK": -0.07, "HSE06": -0.08}}, {"line": "In 3d of atom 17", "is": "a metal with a share of the trapped electrons", "neighbours": "O at 2.13, 2.18, 2.26 and 2.29 Å; nearest metal In at 3.02 Å", "from_the_defect_Å": 2.2, "in_the_perfect_film": "O at 2.10, 2.14, 2.19, 2.25, 2.27 and 2.40 Å; nearest metal Zn at 3.09 Å", "moved_from_there_Å": 0.11, "s_electrons_gained_in_r²SCAN": 0.14, "initial-state_shift_in_r²SCAN_eV": 0.16, "of_which_the_change_from_the_perfect_film_eV": 0.13, "shift_with_the_hole_eV": {"r²SCAN": -0.69, "LAK": -0.74, "HSE06": -0.86}}, {"line": "In 3d of atom 5", "is": "a metal with a share of the trapped electrons", "neighbours": "O at 2.07, 2.12, 2.21 and 2.25 Å; nearest metal Zn at 2.87 Å", "from_the_defect_Å": 2.32, "in_the_perfect_film": "O at 2.03, 2.04, 2.08, 2.22 and 2.35 Å; nearest metal Zn at 2.86 Å", "moved_from_there_Å": 0.46, "s_electrons_gained_in_r²SCAN": 0.06, "initial-state_shift_in_r²SCAN_eV": 0.13, "of_which_the_change_from_the_perfect_film_eV": 0.35, "shift_with_the_hole_eV": {"r²SCAN": -0.53, "LAK": -0.61, "HSE06": -0.68}}], "other_atoms_within_4_Å": {"columns": "the atom (and its neighbours), its distance from the defect in Å, its initial-state shift in r²SCAN, and the change in that from the perfect film, in eV", "rows": ["In 6 (5 O and 1 H, was 6 O) 2.04 0.04 0.34", "In 13 (5 O) 2.45 0.07 0.07", "O 75 (In2Zn) 2.59 -0.30 0.16", "O 131 (In2Zn2) 2.61 0.12 0.01", "O 81 (In3Zn) 2.73 0.15 -0.02", "O 120 (InZn3) 2.83 -0.13 -0.05", "O 146 (In2Zn2) 2.86 -0.04 -0.12", "O 147 (In2Zn) 2.92 -0.51 0.07", "O 123 (In3Zn) 2.96 0.36 0.08", "O 117 (InZn3) 3.08 0.15 0.00", "O 140 (In4) 3.10 -0.34 0.11", "O 121 (In2Zn) 3.22 -0.26 0.08", "O 124 (Zn3) 3.33 -0.41 0.17", "Zn 60 (4 O) 3.37 0.02 0.05", "Zn 64 (4 O) 3.40 -0.17 -0.03", "Zn 62 (4 O) 3.43 -0.13 0.04", "In 7 (5 O) 3.72 0.23 0.11", "O 83 (In3Zn) 3.78 -0.28 -0.08", "In 8 (6 O) 3.99 0.12 0.09"]}, "initial-state_shifts_in_r²SCAN_of_the_cell's_83_O": {"mean_change_from_the_perfect_film_of_the_13_within_4_Å_eV": 0.0, "greatest_eV": {"here": 0.77, "at_the_same_sites_in_the_perfect_film": 0.76}, "number_over_+0.8_eV": {"here": 0, "at_the_same_sites_in_the_perfect_film": 0}}, "rough_addition_to_the_shifts_beside_the_defect_if_it_were_alone,_with_no_background_or_free_carriers,_as_a_point_charge_in_the_film's_calculated_static_permittivity_eV": -0.19, "mean_seconds_for_one_hole_on_16_vCPUs,_with_the_last_two_starting_from_r²SCAN's_orbitals": {"the start in PBEsol": 187, "r²SCAN": 305, "LAK": 326, "HSE06": 1903}, "run_times": ["r²SCAN ground state, with core levels and field gradients, in VASP, 2 runs (156 atoms): 508 to 830 s each on 16 vCPUs (AMD EPYC).", "single points with a core hole in r²SCAN, then LAK, then HSE06, in VASP, 4 runs (156 atoms): 1,427 to 3,974 s each on 16 vCPUs (AMD EPYC, Intel Xeon).", "LAK ground state, with core levels and field gradients, in VASP (156 atoms): 673 s on 16 vCPUs (AMD EPYC).", "HSE06 ground state, with core levels and field gradients, in VASP (156 atoms): 2,406 s on 16 vCPUs (AMD EPYC)."]}